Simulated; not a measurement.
{"formula": "Sr2Al2SiO7", "space_group": "P2_1", "property": "infrared spectrum", "method": {"name": "r²SCAN, from the harmonic vibrations at Γ and the Born charges", "program": "dft", "known_error": "In our tests of r²SCAN on 200 measured infrared and Raman lines of 41 crystals, half of the frequencies were within 1.6% and nine in ten within 7%, soft ones worst, but no intensity was compared with a measurement."}, "notes": ["By symmetry, the optical modes are 35A + 34B, seen in both Raman and infrared spectra.", "Only a few kinds of bond are examined in naming a mode's motion, so it may also stretch others.", "The lines are at their harmonic, transverse frequencies. Stability away from Γ wasn't calculated. Intensities are areas, averaged over directions and for a mole of the formula as it's written. A relative one has the largest as 100. Brackets give the direction of the field that is absorbed. Only the main shares of the kinetic energy are given.", "The remaining notes are on the crystal's structure and ground state.", "The gap in r²SCAN is typically 20 to 30% too narrow, by our tests."], "caution": "Some of these results are doubtful; see the notes after them.", "structure": {"cell": {"a": 5.268, "b": 7.836, "c": 7.846, "beta": 89.62}, "sites": [["Sr", "2a", 0.0042, 0, 0.0976], ["Sr", "2a", 0.0164, 0.6779, 0.4224], ["Al", "2a", 0.4669, 0.4763, 0.6074], ["Al", "2a", 0.499, 0.3344, 0.2466], ["Si", "2a", 0.4571, 0.1924, 0.8915], ["O", "2a", 0.2077, 0.9774, 0.388], ["O", "2a", 0.2392, 0.6932, 0.1045], ["O", "2a", 0.3141, 0.6655, 0.6788], ["O", "2a", 0.3186, 0.42, 0.4139], ["O", "2a", 0.3196, 0.2529, 0.0718], ["O", "2a", 0.3274, 0.0066, 0.8467], ["O", "2a", 0.3386, 0.3222, 0.7499]], "relaxed_in": "r²SCAN", "starting_structure": "a calculated one from the Materials Project"}, "values": {"infrared_active_lines": 69, "strongest_line_cm-1": 804, "its_intensity_km_per_mol": 651, "total_intensity_km_per_mol": 7211, "highest_polar_longitudinal_frequency_cm-1": 1050, "lines": [{"frequency_cm-1": 78, "symmetry": "A (∥ b)", "relative_intensity": 0, "raman_active": true, "kinetic_energy": "Sr 96%"}, {"frequency_cm-1": 98, "symmetry": "B (⊥ b)", "relative_intensity": 0, "raman_active": true, "kinetic_energy": "Sr 57%, O 34%"}, {"frequency_cm-1": 99, "symmetry": "A (∥ b)", "relative_intensity": 0, "raman_active": true, "kinetic_energy": "Sr 60%, O 31%"}, {"frequency_cm-1": 107, "symmetry": "B (⊥ b)", "relative_intensity": 3, "raman_active": true, "kinetic_energy": "Sr 76%, O 21%"}, {"frequency_cm-1": 129, "symmetry": "A (∥ b)", "relative_intensity": 11, "raman_active": true, "kinetic_energy": "Sr 73%, O 16%"}, {"frequency_cm-1": 130, "symmetry": "A (∥ b)", "relative_intensity": 1, "raman_active": true, "kinetic_energy": "Sr 90%"}, {"frequency_cm-1": 131, "symmetry": "B (⊥ b)", "relative_intensity": 7, "raman_active": true, "kinetic_energy": "Sr 80%"}, {"frequency_cm-1": 148, "symmetry": "A (∥ b)", "relative_intensity": 4, "raman_active": true, "kinetic_energy": "Sr 65%, O 25%"}, {"frequency_cm-1": 150, "symmetry": "B (⊥ b)", "relative_intensity": 7, "raman_active": true, "kinetic_energy": "Sr 63%, O 26%"}, {"frequency_cm-1": 153, "symmetry": "A (∥ b)", "relative_intensity": 0, "raman_active": true, "kinetic_energy": "Sr 77%, O 16%"}, {"frequency_cm-1": 179, "symmetry": "A (∥ b)", "relative_intensity": 0, "raman_active": true, "kinetic_energy": "O 42%, Sr 26%, Si 17%"}, {"frequency_cm-1": 179, "symmetry": "B (⊥ b)", "relative_intensity": 5, "raman_active": true, "kinetic_energy": "O 43%, Sr 24%, Al 19%"}, {"frequency_cm-1": 185, "symmetry": "A (∥ b)", "relative_intensity": 0, "raman_active": true, "kinetic_energy": "O 72%, Al 21%"}, {"frequency_cm-1": 188, "symmetry": "B (⊥ b)", "relative_intensity": 21, "raman_active": true, "kinetic_energy": "Sr 70%, O 21%"}, {"frequency_cm-1": 199, "symmetry": "B (⊥ b)", "relative_intensity": 3, "raman_active": true, "kinetic_energy": "O 67%, Sr 18%"}, {"frequency_cm-1": 207, "symmetry": "B (⊥ b)", "relative_intensity": 15, "raman_active": true, "kinetic_energy": "Sr 75%, O 17%"}, {"frequency_cm-1": 210, "symmetry": "A (∥ b)", "relative_intensity": 10, "raman_active": true, "kinetic_energy": "O 53%, Sr 25%"}, {"frequency_cm-1": 216, "symmetry": "B (⊥ b)", "relative_intensity": 9, "raman_active": true, "kinetic_energy": "O 60%, Al 17%, Sr 16%"}, {"frequency_cm-1": 217, "symmetry": "A (∥ b)", "relative_intensity": 0, "raman_active": true, "kinetic_energy": "O 60%, Si 22%"}, {"frequency_cm-1": 230, "symmetry": "A (∥ b)", "relative_intensity": 0, "raman_active": true, "kinetic_energy": "O 52%, Al 40%"}, {"frequency_cm-1": 233, "symmetry": "B (⊥ b)", "relative_intensity": 14, "raman_active": true, "kinetic_energy": "O 79%"}, {"frequency_cm-1": 235, "symmetry": "A (∥ b)", "relative_intensity": 6, "raman_active": true, "kinetic_energy": "O 77%"}, {"frequency_cm-1": 259, "symmetry": "B (⊥ b)", "relative_intensity": 2, "raman_active": true, "kinetic_energy": "O 91%"}, {"frequency_cm-1": 265, "symmetry": "A (∥ b)", "relative_intensity": 14, "raman_active": true, "kinetic_energy": "O 80%"}, {"frequency_cm-1": 268, "symmetry": "B (⊥ b)", "relative_intensity": 13, "raman_active": true, "kinetic_energy": "O 81%, Al 17%"}, {"frequency_cm-1": 274, "symmetry": "A (∥ b)", "relative_intensity": 2, "raman_active": true, "kinetic_energy": "O 74%, Al 21%"}, {"frequency_cm-1": 277, "symmetry": "B (⊥ b)", "relative_intensity": 12, "raman_active": true, "kinetic_energy": "O 70%"}, {"frequency_cm-1": 286, "symmetry": "A (∥ b)", "relative_intensity": 3, "raman_active": true, "kinetic_energy": "O 95%"}, {"frequency_cm-1": 306, "symmetry": "A (∥ b)", "relative_intensity": 1, "raman_active": true, "kinetic_energy": "O 86%"}, {"frequency_cm-1": 310, "symmetry": "B (⊥ b)", "relative_intensity": 3, "raman_active": true, "kinetic_energy": "O 69%, Al 25%"}, {"frequency_cm-1": 323, "symmetry": "A (∥ b)", "relative_intensity": 2, "raman_active": true, "kinetic_energy": "O 86%"}, {"frequency_cm-1": 326, "symmetry": "B (⊥ b)", "relative_intensity": 0, "raman_active": true, "kinetic_energy": "O 59%, Al 33%"}, {"frequency_cm-1": 353, "symmetry": "A (∥ b)", "relative_intensity": 11, "raman_active": true, "kinetic_energy": "O 64%, Al 32%"}, {"frequency_cm-1": 358, "symmetry": "B (⊥ b)", "relative_intensity": 6, "raman_active": true, "kinetic_energy": "O 66%, Al 24%"}, {"frequency_cm-1": 366, "symmetry": "B (⊥ b)", "relative_intensity": 0, "raman_active": true, "kinetic_energy": "O 82%"}, {"frequency_cm-1": 389, "symmetry": "B (⊥ b)", "relative_intensity": 51, "raman_active": true, "kinetic_energy": "O 72%, Al 21%"}, {"frequency_cm-1": 391, "symmetry": "A (∥ b)", "relative_intensity": 51, "raman_active": true, "kinetic_energy": "O 69%, Al 25%"}, {"frequency_cm-1": 419, "symmetry": "A (∥ b)", "relative_intensity": 23, "raman_active": true, "kinetic_energy": "O 73%, Al 23%"}, {"frequency_cm-1": 421, "symmetry": "B (⊥ b)", "relative_intensity": 33, "raman_active": true, "kinetic_energy": "O 71%, Al 25%"}, {"frequency_cm-1": 447, "symmetry": "A (∥ b)", "relative_intensity": 3, "raman_active": true, "kinetic_energy": "O 61%, Al 28%"}, {"frequency_cm-1": 448, "symmetry": "B (⊥ b)", "relative_intensity": 13, "raman_active": true, "kinetic_energy": "O 59%, Al 25%, Si 15%"}, {"frequency_cm-1": 466, "symmetry": "A (∥ b)", "relative_intensity": 15, "raman_active": true, "kinetic_energy": "O 86%"}, {"frequency_cm-1": 494, "symmetry": "B (⊥ b)", "relative_intensity": 1, "raman_active": true, "kinetic_energy": "O 86%"}, {"frequency_cm-1": 512, "symmetry": "A (∥ b)", "relative_intensity": 2, "raman_active": true, "kinetic_energy": "O 85%"}, {"frequency_cm-1": 515, "symmetry": "B (⊥ b)", "relative_intensity": 3, "raman_active": true, "kinetic_energy": "O 89%"}, {"frequency_cm-1": 550, "symmetry": "B (⊥ b)", "relative_intensity": 2, "raman_active": true, "kinetic_energy": "O 79%"}, {"frequency_cm-1": 590, "symmetry": "A (∥ b)", "relative_intensity": 5, "raman_active": true, "kinetic_energy": "O 72%, Al 27%"}, {"frequency_cm-1": 606, "symmetry": "B (⊥ b)", "relative_intensity": 17, "raman_active": true, "kinetic_energy": "O 70%, Al 20%"}, {"frequency_cm-1": 610, "symmetry": "A (∥ b)", "relative_intensity": 0, "raman_active": true, "kinetic_energy": "O 48%, Si 26%, Al 26%"}, {"frequency_cm-1": 630, "symmetry": "A (∥ b)", "relative_intensity": 4, "raman_active": true, "kinetic_energy": "Al 47%, O 45%"}, {"frequency_cm-1": 636, "symmetry": "B (⊥ b)", "relative_intensity": 13, "raman_active": true, "kinetic_energy": "O 55%, Al 33%"}, {"frequency_cm-1": 641, "symmetry": "A (∥ b)", "relative_intensity": 4, "raman_active": true, "kinetic_energy": "O 67%, Al 20%"}, {"frequency_cm-1": 668, "symmetry": "B (⊥ b)", "relative_intensity": 19, "raman_active": true, "kinetic_energy": "Al 53%, O 36%"}, {"frequency_cm-1": 671, "symmetry": "A (∥ b)", "relative_intensity": 0, "raman_active": true, "kinetic_energy": "Al 54%, O 38%"}, {"frequency_cm-1": 683, "symmetry": "B (⊥ b)", "relative_intensity": 26, "raman_active": true, "kinetic_energy": "O 48%, Al 38%"}, {"frequency_cm-1": 786, "symmetry": "A (∥ b)", "relative_intensity": 90, "raman_active": true, "kinetic_energy": "O 70%, Al 30%"}, {"frequency_cm-1": 791, "symmetry": "B (⊥ b)", "relative_intensity": 95, "raman_active": true, "kinetic_energy": "O 73%, Al 25%"}, {"frequency_cm-1": 793, "symmetry": "A (∥ b)", "relative_intensity": 2, "raman_active": true, "kinetic_energy": "O 69%, Al 31%"}, {"frequency_cm-1": 804, "symmetry": "B (⊥ b)", "relative_intensity": 100, "raman_active": true, "kinetic_energy": "O 59%, Al 41%"}, {"frequency_cm-1": 828, "symmetry": "A (∥ b)", "relative_intensity": 6, "raman_active": true, "kinetic_energy": "O 66%, Al 32%"}, {"frequency_cm-1": 831, "symmetry": "B (⊥ b)", "relative_intensity": 49, "raman_active": true, "kinetic_energy": "O 68%, Al 29%"}, {"frequency_cm-1": 868, "symmetry": "A (∥ b)", "relative_intensity": 47, "raman_active": true, "kinetic_energy": "O 66%, Si 33%", "motion": "stretches Si–O"}, {"frequency_cm-1": 893, "symmetry": "B (⊥ b)", "relative_intensity": 24, "raman_active": true, "kinetic_energy": "O 81%", "motion": "stretches Si–O"}, {"frequency_cm-1": 899, "symmetry": "A (∥ b)", "relative_intensity": 29, "raman_active": true, "kinetic_energy": "O 83%", "motion": "stretches Si–O"}, {"frequency_cm-1": 935, "symmetry": "B (⊥ b)", "relative_intensity": 27, "raman_active": true, "kinetic_energy": "O 67%, Si 30%", "motion": "stretches Si–O"}, {"frequency_cm-1": 959, "symmetry": "B (⊥ b)", "relative_intensity": 56, "raman_active": true, "kinetic_energy": "O 67%, Si 31%", "motion": "stretches Si–O"}, {"frequency_cm-1": 961, "symmetry": "A (∥ b)", "relative_intensity": 23, "raman_active": true, "kinetic_energy": "O 68%, Si 29%", "motion": "stretches Si–O"}, {"frequency_cm-1": 1002, "symmetry": "A (∥ b)", "relative_intensity": 9, "raman_active": true, "kinetic_energy": "O 65%, Si 33%", "motion": "stretches Si–O"}, {"frequency_cm-1": 1004, "symmetry": "B (⊥ b)", "relative_intensity": 76, "raman_active": true, "kinetic_energy": "O 64%, Si 34%", "motion": "stretches Si–O"}]}, "ground_state": {"method": "r²SCAN", "program": "dft", "energy_above_hull_meV_per_atom": 0, "magnetic_order": "none"}, "notes_on_the_results": {"notes": ["The second strongest line, at 791 cm⁻¹, is 95% as strong as the strongest, so a small error could make them change places.", "The Born charges, as means over directions and each element's atoms, are 2.43 for Sr, 2.55 for Al, 2.94 for Si and −1.84 for O. A line's dipole needn't follow from the mean Born charges, since their principal values run from −2.53 to −1.38 for O."]}, "run_times": {"this_property": ["r²SCAN DFPT Γ-point phonons, permittivity and Born charges with their ground state (24 atoms, 24 k-points, further k-points of its own for the field's response): 76 s on 16 vCPUs (AMD EPYC)."]}}